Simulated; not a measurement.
{"formula": "BiPaV2O8", "space_group": "I-4m2", "property": "electric field gradients and quadrupole couplings", "method": {"name": "r²SCAN", "program": "dft", "known_error": "In our tests on 74 crystals, none a known magnet or with a U, 83 quadrupole couplings lay typically 10% from the measured ones, but small ones can be far off, and in four salts with nearly degenerate d orbitals Fe's Mössbauer splittings were mostly 1.6 to 3 times too large."}, "notes": ["The gradients are for atoms at rest. Vzz is the tensor's principal value of largest size. A coupling is the size of eQVzz/h, for the isotope's tabulated quadrupole moment Q (Stone, IAEA, INDC(NDS)-0833, 2021, and for Bi arXiv:2503.19488). A site's number counts its element's sites in the structure's order. The gradients are calculated with harder PAW data than usual, which can change the gradients at elements other than Bi by about a tenth.", "Spin–orbit coupling is left out, which can move the gradients at and beside Bi and Pa. In our tests it moved some heavy elements' by next to nothing, and Bi's in Bi₂Se₃ by over half.", "The gradients are those of the magnetic state, whose order, uneven filling of the orbitals or slight distortion can give a site a gradient or an asymmetry that the structure's symmetry forbids. Where it makes a site's atoms differ, the largest is given. An NQR line leaves out the hyperfine field of that order, which would split it.", "The remaining notes are on the crystal's structure and ground state.", "Few compounds of Pa have been made, so a missing competing phase is likelier than usual.", "Without a U, r²SCAN can turn an insulating oxide or halide with moments into a metal.", "r²SCAN can give a metal moments that are too large, or that the real one lacks, and can choose the wrong order."], "caution": "Some of these results are doubtful; see the notes after them.", "values": {"sites": {"Bi": {"Vzz_1e21_V_per_m2": -2.44, "asymmetry": 0.0, "Vzz_axis": "along c", "isotope": "209Bi", "quadrupole_coupling_size_MHz": 24.9, "highest_NQR_line_MHz": 4.14}, "Pa": {"Vzz_1e21_V_per_m2": null}, "V1": {"Vzz_1e21_V_per_m2": -3.33, "asymmetry": 0.0, "isotope": "51V", "quadrupole_coupling_size_MHz": 4.18, "highest_NQR_line_MHz": 0.896}, "V2": {"Vzz_1e21_V_per_m2": -6.11, "asymmetry": 0.0, "isotope": "51V", "quadrupole_coupling_size_MHz": 7.68, "highest_NQR_line_MHz": 1.65}, "O1": {"Vzz_1e21_V_per_m2": -2.73, "asymmetry": 0.21, "isotope": "17O", "quadrupole_coupling_size_MHz": 1.69, "highest_NQR_line_MHz": 0.502}, "O2": {"Vzz_1e21_V_per_m2": -2.51, "asymmetry": 0.88, "isotope": "17O", "quadrupole_coupling_size_MHz": 1.55, "highest_NQR_line_MHz": 0.418}}}, "structure": {"cell": {"a": 7.145, "c": 6.559}, "sites": [["Bi", "2a", 0, 0, 0], ["Pa", "2c", 0, 0.5, 0.25], ["V", "2b", 0, 0, 0.5], ["V", "2d", 0, 0.5, 0.75], ["O", "8i", 0.1982, 0, 0.6829], ["O", "8i", 0.3209, 0, 0.0775]], "relaxed_in": "r²SCAN", "starting_structure": "a calculated one from the Alexandria database"}, "ground_state": {"method": "r²SCAN", "program": "dft", "energy_above_hull_meV_per_atom": 82, "magnetic_order": "ferromagnetic", "kind_of_order_is_decided_in_this_method": false}, "notes_on_the_results": {"notes": ["In 10²¹ V/m², Vzz comes out as +54.5 (asymmetry 0.00) at Pa. That isn't given as a value, since the f shell may be partly filled, and this calculation can't be relied on for which of its orbitals are filled.", "By Löwdin's projections, Bi's p orbital along the axis of Vzz holds 0.50 electrons, and the two across it 0.46 each on average. These counts move charge from anions to cations, so they compare only between sites with like neighbours, and to about 0.03 electron. In our tests an imbalance of under 0.2 electron followed the gradient poorly.", "At V1, V2, O1 and O2, a coarser mesh of k-points may change the gradient by up to a quarter, or by 0.04 × 10²¹ V/m² where it is small.", "Where the asymmetry is near 1, Vzz's sign and axis say little.", "The remaining notes are on the crystal's structure and ground state.", "The magnetic order is undecided, since the lowest states are too close to rank with confidence.", "The gap depends on the order: in r²SCAN and on the same k-points, another state, with opposed spins and no net moment, has a gap of 0.30 eV."]}, "run_times": {"this_property": ["r²SCAN single point with electric field gradients, 2 runs (12 atoms, spin-polarised, 800 eV cutoff): 72 s (11×11×11 k-mesh) and 82 s (8×8×8 k-mesh) on 16 vCPUs (Intel Xeon).", "r²SCAN single point (12 atoms, 8×8×8 k-mesh, spin-polarised): 32 s on 16 vCPUs (Intel Xeon).", "Together these used 50 vCPU-minutes."]}}